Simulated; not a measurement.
{"formula": "La8P3OS4", "space_group": "R-3m", "property": "relaxed structure and formation energy", "method": {"name": "r²SCAN+rVV10", "program": "dft"}, "notes": ["A learned potential took the relaxation's first steps, and DFT finished it. No distortion of lower symmetry was looked for, except any that an order of spins or orbitals brings, so the crystal may be unstable against one.", "The hull is built from a list of measured and predicted phases of these elements, in the same method. Most of those were relaxed by a learned potential and then loosely by DFT, which in a few left the potential's cell as it was.", "The states at the Fermi level are averaged over about 0.1 eV.", "A label such as La1 counts that element's sites, in the structure's order.", "Our list of phases has no other structure of this formula, so none was compared."], "values": {"formation_energy_eV_per_atom": -2.287, "energy_above_hull_meV_per_atom": 65, "cohesive_energy_eV_per_atom": 6.01, "band_gap_eV": 0.0, "states_at_fermi_level_per_eV_per_atom": 0.37, "unenhanced_sommerfeld_coefficient_mJ_per_K2_per_mol_of_atoms": 0.88, "density_g_per_cm3": 5.57, "volume_Å3_per_atom": 25.12, "magnetic_order": "none", "dimensions_of_bonding": 3, "is_polar": false, "nearest_neighbours_Å": {"La–O": 2.8, "La–P": 2.91, "La–S": 2.94}, "neighbours": {"La1": "3 P at 2.92 Å and 3 S at 2.94 Å [LaP₃S₃ octahedron]", "La2": "1 O at 2.80 Å, 2 P at 2.91 Å and 3 S (2 at 2.95 and 1 at 3.06 Å) [LaOP₂S₃ octahedron]", "P": "6 La (4 at 2.91 and 2 at 2.92 Å)", "O": "6 La at 2.80 Å", "S1": "6 La at 3.06 Å", "S2": "6 La (2 at 2.94 and 4 at 2.95 Å)"}, "shortest_distances_of_other_pairs_Å": {"La–La": 3.94}, "lowest_mixture_of_other_formulas": [{"formula": "La2PS", "space_group": "R-3m", "share_of_atoms": 0.5, "formation_energy_eV_per_atom": -2.199, "structure_is_by_analogy": true}, {"formula": "La3PS2", "space_group": "Immm", "share_of_atoms": 0.375, "formation_energy_eV_per_atom": -2.296, "structure_is_from": "Alexandria"}, {"formula": "LaO", "space_group": "Fm-3m", "share_of_atoms": 0.125, "formation_energy_eV_per_atom": -3.13, "structure_is_from": "the Materials Project"}], "energy_above_that_mixture_meV_per_atom": 65}, "structure": {"cell": {"a": 8.263, "c": 20.391}, "sites": [["La", "6c", 0, 0, 0.249], ["La", "18h", 0.1602, 0.8398, 0.5786], ["P", "9d", 0.5, 0, 0.5], ["O", "3b", 0, 0, 0.5], ["S", "3a", 0, 0, 0], ["S", "9e", 0.5, 0, 0]], "relaxed_in": "r²SCAN+rVV10", "before_relaxation": {"source": "a calculated one from the Alexandria database", "space_group": "R-3m", "cell": {"a": 8.278, "c": 20.452}, "sites": [["La", "6c", 0, 0, 0.2488], ["La", "18h", 0.1606, 0.8394, 0.5786], ["P", "9d", 0.5, 0, 0.5], ["O", "3b", 0, 0, 0.5], ["S", "3a", 0, 0, 0], ["S", "9e", 0.5, 0, 0]]}}, "notes_on_the_results": {"notes": ["Through its 3 P and 3 S, La1 shares edges with 12 La, and corners with 6 La (La–P/S–La 180°). Through its 2 P, 1 O and 3 S, La2 shares edges with 12 La, and corners with 6 La (La–O/P/S–La 180°).", "The formation energy is relative to double hcp La, black P (measured enthalpies usually start from red P or else from white P, which lies higher), O₂ molecules and orthorhombic S₈.", "No lower state came from starting with parallel or opposed spins."], "on_the_method": {"known_error": "On compounds with a large volume per atom in our tests, it missed measured formation enthalpies by 0.06 eV per atom and volumes by 1.7% on average. Its competing phases and elements may have used any of our builds. Put on one zero, their energies agreed within 0.13 meV per atom in nine of ten, but about one magnetic run in fifty ended in another state."}}, "run_times": {"relaxation_and_ground_state": ["The learned potential PET-MAD, first guess at the structure, which DFT may not use (16 atoms): 18 s on 4 vCPUs (Intel Xeon).", "r²SCAN+rVV10 single point, 3 runs (16 atoms): from 18 s (108 k-points, light settings) to 34 s (3×3×3 k-mesh, spin-polarised) on 4 vCPUs (Intel Xeon), summing to 71 s.", "r²SCAN+rVV10 single point, 9 runs: from 7 s (32 atoms, 49 k-points, spin-polarised, light settings) to 11 s (16 atoms, 8×8×8 k-mesh) on 16 vCPUs (AMD EPYC), summing to 81 s.", "r²SCAN+rVV10 relaxation (16 atoms, 98 k-points, 4 steps): 9 s on 16 vCPUs (AMD EPYC).", "r²SCAN+rVV10 single point with band energies (16 atoms, 5×5×5 k-mesh, bands at 65 k-points): 11 s on 16 vCPUs (AMD EPYC).", "Together these used 33 vCPU-minutes."]}}